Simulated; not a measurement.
{"fragment": "SiH3Cl", "formula": "SiH3Cl", "covered_by": "O*, 16 in the cell, or 12.9 a nm²", "face": "tetragonal WSi₂(112)", "about": "Part of a network of reactions for the thermal atomic layer deposition of WSi2 on itself. The slab was cut from the crystal at rev-vdW-DF2's lattice (a = 3.226, c = 7.858 Å), and is 8.4 Å thick, with its lowest 57% of atoms held and Si outermost. In rev-vdW-DF2 it had the lowest surface energy of 19 endings of 9 low-index faces that aren't polar, each in its smallest cell, at chemical potentials midway between those of the film's equilibria with its two neighbouring solids. In rev-vdW-DF2's tests of this slab with Cl, CO and an adatom, a finer k-mesh than the energies' moved an energy of adsorption by up to 0.005 eV (0.3%), a wider cell (where the site was the same) by 0.04 eV (2.4%), and more held layers by 0.09 eV (5.5%), where the percentages are of those energies' mean size. Its outer atoms shift off their symmetric places, in patterns that lie within 0.02 eV a cell of one another. The film is taken to be this form of the crystal, though it may grow in another, or be amorphous.", "method": "Plane-wave PAW DFT in our DFT code. rev-vdW-DF2 made the structures and vibrations, from starts that learned potentials proposed, and r²SCAN+rVV10, optB88-vdW and RPBE are single points on those structures. optB88-vdW is close kin to rev-vdW-DF2, so their agreement shows little. RPBE has no dispersion, so it binds large fragments too weakly, to the slab and to each other. A star marks what is adsorbed. Energies are electronic, with no zero-point energy unless they say so. PET-MAD ran with D3 dispersion. The slab is W24Si60, with its lowest 48 atoms held, in a cell of 1.24 nm² by 27.5 Å, with a dipole correction. Its k-mesh is 2×2 shifted for structures and 3×3 for energies, which are extrapolated from a Gaussian smearing of 0.2 eV. Each energy had a search for lower electronic states. rev-vdW-DF2's also tested for a magnet, and the other methods have spin only where it found one. In a bond or a structure the slab's atoms are marked (s) and the layer's (l), and z is from the slab's highest atom under the layer alone. Atoms count as bonded within 1.22 times the sum of their covalent radii plus 0.1 Å, and hollows of different stacking aren't told apart. Wavenumbers are with the slab held still, so by the reduced mass the stretch of a bond to one of its atoms is too low, by up to about half where that atom is much the lighter. The layer is held still too, so the stretch of a heavy atom's bond to one of its light atoms can be several times too low. The layer's copies are spectators, and whatever the equation names is added to them. Every structure has that same count, which stay whole on the slab but are arranged anew, and its energy is taken against the layer alone, as its own search arranged it, which needn't be the lowest way. What is added can squeeze the spectators into the rest of a small cell, which can cost more than on a wide face at this coverage. Only a metal atom that is added, bare or in a complex, may bond to spectators, and not if one of its ligands is their like. Any other bond to one counts as another species, and so as another step. Whether such a layer would form, or last at a process's temperature, isn't tested here.", "the_layer_alone_in_rev-vdW-DF2": {"copies_by_their_bonds": {"O to 2 Si": 12, "O to 2 Si and 1 W": 3, "O to 1 Si and 1 W": 1}, "copies_under_a_slab_atom": 3, "it_rebuilds_the_face": "It moves atoms of the slab by up to about 1.7 Å."}, "known_errors": ["Against 9 binding energies of H, O and small molecules on Ru, Rh and Ir, derived from measurements, the mean absolute error was 0.33 eV (29% of the mean size) in rev-vdW-DF2, 0.49 (43%) in r²SCAN+rVV10, 0.33 (29%) in optB88-vdW and 0.29 (25%) in RPBE. In rev-vdW-DF2, all of them were too strong. RPBE's error is mostly that of NH₃ and two alkanes, which it binds too weakly or not at all. In rev-vdW-DF2, 7 differences between them of over 0.2 eV (0.61 on average) were 25% off, and 100% had the right sign. So rev-vdW-DF2 missed our pass mark (0.2 eV and 25%, with differences under 50% off and 85% right in sign). Trends between faces are barely tested. No measured case had a halogen, a precursor or a large ligand, or was on Mo or a compound.", "That check is of clean faces. Among spectators only two values were checked, water's binding among O on Ru and CO's barrier to burning among O on Rh (with 0.44 of a layer, against the measured 0.5), and the mean absolute error was 0.18 eV (20% of the mean size) in rev-vdW-DF2, 0.33 (37%) in r²SCAN+rVV10, 0.18 (21%) in optB88-vdW and 0.27 (30%) in RPBE. These are too few for a pass.", "A lower arrangement may exist. A fragment that is no step's reactant has seldom had such a start.", "Of 161 random states and tops on covered faces, a search twice as long from another seed found one lower by over 0.1 eV for 29 (18%), by 1.12 eV at most, and only a higher one for 25. It found one for 1 of the 2 that had none.", "In 14 random cases with no spin in the narrower cells, VASP's r²SCAN+rVV10 gave the saddles' heights over their two ends within 0.008 eV of this program's on average (1.0% of their mean size), and 0.04 eV at worst."], "search": "The learned potential PET-MAD relaxed 112 starts, and then 64 changes to the lowest. The starts brought the free molecule down onto the layer or into a hole in it, or took its poses from the clean face, so a lower form may lie behind a barrier. Some were set aside, as it bonded to a spectator (13 starts); one of the slab's atoms left its site (3 starts); it broke up (1 start). Another learned potential relaxed the lowest again. DFT relaxed 6 of the proposed structures.", "reaction": "SiH3Cl(g) → SiH3Cl*", "its_energy_eV": {"covered": {"rev-vdW-DF2": -0.49, "r²SCAN+rVV10": -0.49, "optB88-vdW": -0.6, "RPBE": 0.16, "range": "0.76 eV, 175% of their mean size (0.11 eV without RPBE)", "signs": "differ, but only by RPBE's"}, "clean": {"rev-vdW-DF2": -0.34, "r²SCAN+rVV10": -0.35, "optB88-vdW": -0.39, "RPBE": 0.14}}, "rise_from_the_clean_face_eV": {"rev-vdW-DF2": -0.15, "r²SCAN+rVV10": -0.14, "optB88-vdW": -0.2, "RPBE": 0.01, "range": "0.21 eV, 168% of their mean size (0.06 eV without RPBE)", "signs": "too near zero to tell"}, "in_rev-vdW-DF2": {"bonded": "Cl to 1 Si", "bonded_on_the_clean_face": "no bond to the slab", "bonds_to_the_slab_Å": {"Cl5–Si(s)": [2.71]}, "own_bonds_Å": {"Si1–H2": 1.49, "Si1–H3": 1.48, "Si1–H4": 1.48, "Si1–Cl5": 2.12}, "bader_charge_e": 0.08, "bader_charges_e": {"Si1": 2.68, "H2": -0.64, "H3": -0.63, "H4": -0.62, "Cl5": -0.71}, "work_function_eV": {"the_layer_alone": 5.9, "with_it": 5.2}, "wavenumbers_cm-1": "35 53 74 81 132 203 469 617 628 891 913 931 2194 2216 2234", "to_the_nearest_spectators_Å": ["Si1–O(l) 3.00", "Cl5–O(l) 3.23", "Cl5–O(l) 3.33"], "structure_Å": "Si1 0.00 0.00 3.39; H2 0.74 -0.26 4.65; H3 -0.54 -1.25 2.80; H4 -1.01 1.07 3.55; Cl5 1.49 0.72 2.07; Si(s) 0.14 0.48 -0.27; O(l) -1.22 0.65 0.72; O(l) 0.29 -1.22 -0.21; O(l) 3.47 2.04 -0.27"}, "notes": ["SiH3Cl* is bound differently on the clean face (no bond to the slab), so the two faces' values are of unlike states."], "doubts": ["Some of these results are doubtful; see the notes after them."], "notes_on_the_results": {"doubts": ["SiH3Cl*, with the layer, moves an atom of the slab by about 1.68 Å, so it doesn't simply lie on the face as that was cut.", "On PET-MAD 14 of 112 starts of SiH3Cl* broke up, so it may split where it reaches the slab, as most of those starts put it in a ready hole in the layer. Its state is only the lowest that stayed whole."]}, "run_times": ["a search for a fragment's layers with the learned potential PET-MAD (113 atoms): 4,256 s on 16 vCPUs (AMD EPYC).", "anneals by molecular dynamics, and relaxations with a learned potential, and not DFT (100 atoms): 118 s on one shared H100.", "relaxations with a learned potential, and not DFT, 2 runs (100 to 105 atoms): 2 s each on one shared H100.", "rev-vdW-DF2 relaxation of a slab in our DFT code, 8 runs (100 to 105 atoms): 112 to 296 s each on 16 vCPUs (AMD EPYC, Intel Xeon).", "rev-vdW-DF2 single point on a slab in our DFT code, with a search for lower electronic states, 5 runs (100 to 105 atoms): 39 to 411 s each on 16 vCPUs (AMD EPYC, Intel Xeon).", "a search for a fragment's poses with the learned potential PET-MAD (89 atoms): 133 s on 16 vCPUs (AMD EPYC).", "a search for a fragment's poses among spectators with the learned potential PET-MAD (105 atoms): 882 s on 16 vCPUs (AMD EPYC).", "r²SCAN+rVV10 single point on a slab in our DFT code, with a search for lower electronic states, 2 runs (100 to 105 atoms): 160 to 223 s each on 16 vCPUs (AMD EPYC, Intel Xeon).", "optB88-vdW single point on a slab in our DFT code, with a search for lower electronic states, 2 runs (100 to 105 atoms): 50 to 80 s each on 16 vCPUs (AMD EPYC, Intel Xeon).", "RPBE single point on a slab in our DFT code, with a search for lower electronic states, 2 runs (100 to 105 atoms): 81 to 95 s each on 16 vCPUs (Intel Xeon).", "rev-vdW-DF2 force constants of an adsorbate by finite differences in our DFT code (105 atoms): 463 s on 16 vCPUs (AMD EPYC)."]}